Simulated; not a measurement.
{"formula": "Ag4IBr3", "space_group": "Pmn2_1", "property": "electric field gradients and quadrupole couplings", "method": {"name": "r²SCAN+rVV10", "program": "dft", "known_error": "In our tests on 74 crystals, 83 quadrupole couplings of various elements lay typically 10% from the measured ones, and within 25% four times in five, though small ones can be far off."}, "notes": ["The gradients are for atoms at rest. Vzz is the tensor's principal value of largest size. A coupling is the size of eQVzz/h, for the isotope's tabulated quadrupole moment Q (Stone, IAEA, INDC(NDS)-0833, 2021). A site's number counts its element's sites in the structure's order.", "Spin–orbit coupling is left out, which can move the gradients at and beside I. In our tests it moved some heavy elements' by next to nothing, and Bi's in Bi₂Se₃ by over half.", "The remaining notes are on the crystal's structure and ground state.", "r²SCAN+rVV10 puts Cu's and Ag's filled d levels too high, so such a compound's gap is typically 1 to 2 eV too narrow, and can close."], "structure": {"cell": {"a": 8.849, "b": 7.736, "c": 7.192}, "sites": [["Ag", "2a", 0, 0.1584, 0], ["Ag", "2a", 0, 0.8058, 0.4824], ["Ag", "4b", 0.2496, 0.6738, 0.9719], ["I", "2a", 0, 0.1496, 0.6078], ["Br", "2a", 0, 0.8274, 0.1071], ["Br", "4b", 0.2446, 0.345, 0.0996]], "relaxed_in": "r²SCAN+rVV10", "starting_structure": "a calculated one from the Alexandria database"}, "values": {"sites": {"Ag1": {"Vzz_1e21_V_per_m2": -1.65, "asymmetry": 0.35}, "Ag2": {"Vzz_1e21_V_per_m2": -1.24, "asymmetry": 0.55}, "Ag3": {"Vzz_1e21_V_per_m2": 1.49, "asymmetry": 0.5}, "I": {"Vzz_1e21_V_per_m2": 2.17, "asymmetry": 0.37, "isotope": "127I", "quadrupole_coupling_size_MHz": 36.1, "highest_NQR_line_MHz": 10.5}, "Br1": {"Vzz_1e21_V_per_m2": 1.28, "asymmetry": 0.43, "Vzz_axis": "towards a neighbouring Ag", "isotope": "79Br", "quadrupole_coupling_size_MHz": 9.55, "highest_NQR_line_MHz": 4.92}, "Br2": {"Vzz_1e21_V_per_m2": 2.75, "asymmetry": 0.62, "Vzz_axis": "at 58° to its shortest bond (to Ag)", "isotope": "79Br", "quadrupole_coupling_size_MHz": 20.5, "highest_NQR_line_MHz": 10.9}}}, "ground_state": {"method": "r²SCAN+rVV10", "program": "dft", "energy_above_hull_meV_per_atom": 61, "magnetic_order": "none"}, "notes_on_the_results": {"notes": ["By Löwdin's projections, Br1's p orbital along the axis of Vzz holds 1.85 electrons, and the two across it 1.86 each on average; Br2's p orbital along the axis of Vzz holds 1.85 electrons, and the two across it 1.86 each on average. These counts move charge from anions to cations, so they compare only between sites with like neighbours, and to about 0.03 electron. In our tests an imbalance of under 0.2 electron followed the gradient poorly."]}, "run_times": {"this_property": ["r²SCAN+rVV10 single point with electric field gradients (16 atoms, 96 k-points): 10 s on 16 vCPUs (AMD EPYC).", "r²SCAN+rVV10 single point (16 atoms, 96 k-points): 48 s on 16 vCPUs (Intel Xeon).", "Together these used 15 vCPU-minutes."]}}